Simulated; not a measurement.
{"formula": "V2GeC", "space_group": "P6_3/mmc", "property": "the optical frequencies, with the atoms that move in each", "method": {"name": "lattice dynamics at Γ, starting from the crystal as relaxed in LAK", "program": "VASP 6.6.1", "run_in": "LAK", "as_run": ["VASP calculated the vibrations at Γ from displacements in LAK, for the relaxed crystal."], "in_general": "The harmonic frequencies at the zone centre of the primitive cell are calculated in the ground state's own method and magnetic order, for a metal or an insulator. They leave out the longitudinal shift, anharmonicity and the rest of the zone, so they can't show that a crystal is stable. Against 15 or more crystals' measurements, r²SCAN's and HSE06's highest frequency was typically 2 or 3% off, more if soft. Our DFT code gives the force constants, or VASP the forces on displaced atoms, from which our own scripts take them. The scripts impose the crystal's symmetry and the acoustic sum rule, and find the modes."}, "notes": ["VASP calculated the vibrations at Γ from displacements in LAK, for the relaxed crystal."], "values": {"lowest_optical_vibration_at_Γ_in_cm⁻¹": 121, "highest_vibration_at_Γ_without_the_longitudinal_shift_in_cm⁻¹": 661}, "structure": {"cell": {"a": 3.023, "c": 12.14}, "sites": [["V", "4f", "1/3", "2/3", 0.5887], ["Ge", "2c", "1/3", "2/3", 0.25], ["C", "2a", 0, 0, 0]], "relaxed_in": "LAK", "starting_structure": "a calculated one from the Materials Project"}, "notes_on_the_results": {"notes": ["Optical vibrations at Γ in cm⁻¹, each with the element that has the largest share of its kinetic energy: 121 (×2, 95% Ge), 125 (×2, 90% V), 163 (92% V), 166 (×2, 61% Ge), 198 (88% Ge), 259 (×2, 100% V), 261 (×2, 95% V), 287 (61% Ge), 309 (100% V), 344 (88% V), 629 (92% C), 631 (90% C), 658 (×2, 90% C), 661 (×2, 90% C).", "Each element's frequency in cm⁻¹, if one of its atoms moved in every primitive cell, all in step, with the other atoms held, as a root mean square over sites and directions: V 260, Ge 167 and C 620. That leaves out the forces between an atom and its own copies, the nearest 3.0 Å away, so an atom that moved alone could be far faster. The root mean square of all the frequencies at Γ, with the three acoustic ones as zero, is 370 cm⁻¹."]}, "run_times": {"this_calculation": ["VASP, LAK forces in one displaced cell for Γ phonons, 8 runs (8 atoms, 1,024 k-points): 2.9 to 12 min each on 16 vCPUs, summing to 62 min."]}}